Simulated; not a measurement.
{"step": "Mo(CO)6* → Mo(CO)5* + CO*", "face": "hexagonal MoSi₂(10-11)", "about": "Part of a network of reactions for the thermal atomic layer deposition of MoSi2 on itself. The slab was cut from the crystal at rev-vdW-DF2's lattice (a = 4.612, c = 6.600 Å), and is 6.8 Å thick, with its lowest 45% of atoms held and Si outermost. In rev-vdW-DF2 it had the lowest surface energy, by only 0.7%, of 24 endings of 6 low-index faces that aren't polar, each in its smallest cell, at chemical potentials midway between those of the film's equilibria with its two neighbouring solids. In rev-vdW-DF2's tests of this slab with Cl, CO and an adatom, a finer k-mesh than the energies' moved an energy of adsorption by up to 0.02 eV (1.5%), a wider cell (where the site was the same) by 0.02 eV (1.3%), and more held layers by 0.03 eV (2.0%), where the percentages are of those energies' mean size. The solid MoSi2 of a cycle's reactions is the usual form, against which this one's static energy is +0.028 eV an atom in rev-vdW-DF2. The film is taken to be this form of the crystal, though it may grow in another, or be amorphous.", "method": "Plane-wave PAW DFT in our DFT code. rev-vdW-DF2 made the structures and vibrations, from starts that learned potentials proposed, and r²SCAN+rVV10, optB88-vdW and RPBE are single points on those structures. optB88-vdW is close kin to rev-vdW-DF2, so their agreement shows little, and RPBE has no dispersion, so it binds large fragments too weakly. A star marks what is adsorbed. Each fragment is alone in its cell on a clean face, where a film that grows is crowded and rough. Energies are electronic, with no zero-point energy unless they say so. The slab is Mo30Si70, with its lowest 45 atoms held, in a cell of 1.78 nm² by 27.5 Å, with a dipole correction. Its k-mesh is 2×2 shifted for structures and 2×2 shifted for energies, which are extrapolated from a Gaussian smearing of 0.2 eV. Each energy had a search for lower electronic states. rev-vdW-DF2's also tested for a magnet, and the other methods have spin only where it found one. Wavenumbers are with the slab held still, so by the reduced mass the stretch of a bond to one of its atoms is too low, by up to about half where that atom is much the lighter. Reactants and products are each at their lowest found, and apart, from runs that aren't among those timed here. For a metal complex that any cycle doses, a whole silane, H2, O2, O3 and N2O, that is only among the forms in which it lands from the gas. Free molecules and solids were relaxed in rev-vdW-DF2 too, in cells and meshes of their own, and each method has one cutoff for them and the slab. Atoms count as bonded within 1.22 times the sum of their covalent radii plus 0.1 Å, and hollows of different stacking aren't told apart.", "search": "The learned potential PET-MAD began 36 scans and 80 guesses with the bonds half made, and refined the lowest, which it also tried at 24 other places. Another learned potential climbed from 32 copies of the lowest tops. DFT tried 4 of the lowest paths, and a lower one may exist. Moves between sites and conformers are taken to be faster than the step. One calculator jumped between all these structures, which is the likely cause of any warning on its trajectory's energy.", "known_errors": ["Against 15 barriers of small molecules on Ru, Rh, Ir and NiAl, derived from measurements (three are those of functionals that match molecular beams, one of them RPBE), the mean absolute error was 0.41 eV (46% of the mean size) in rev-vdW-DF2, 0.50 (55%) in r²SCAN+rVV10, 0.35 (39%) in optB88-vdW and 0.16 (18%) in RPBE. On average rev-vdW-DF2 put the 7 from the gas 0.56 eV (77%) too low, the 5 splittings on the surface 0.29 eV (31%) too low and the 3 recombinations 0.28 eV (22%) too high. In rev-vdW-DF2, 29 differences between them of over 0.2 eV (0.87 on average) were 58% off, and 86% had the right sign. So rev-vdW-DF2 missed our pass mark (0.2 eV and 25%, with differences under 50% off and 85% right in sign). RPBE met it. Trends between faces are barely tested. No measured case had a halogen, a precursor or a large ligand, or was on Mo or a silicide.", "In all 26 whole reactions that were checked against tabulated enthalpies (of metal halides, carbonyls and RuO₄), all four methods put the way from the gaseous precursor to the film too far uphill, by a mean 1.6 to 1.9 eV a molecule (47% to 57% of the mean size). Their spread doesn't show this error, and how it's shared among the steps is unknown.", "A random 162 steps were searched again on PET-MAD alone, about three times as hard and from another seed. In rev-vdW-DF2 its top was over 0.1 eV lower (about 14% of a typical barrier) in 24, and that much higher in 11. Only 10 of the lower ones were converged saddles that lead to the products, and those were at most 0.5 eV lower.", "As a test of the program alone, VASP made r²SCAN+rVV10 single points on the same structures for 1099 steps of smaller fragments without spin. Its barriers differed from our DFT code's by a mean 0.004 eV (0.6% of their mean size), and by at most 0.03."], "outcome": "The top is a saddle that was converged on DFT's forces, with a negative curvature along its mode. DFT relaxations from its two sides gave the structures before and after it. Those could stop at 0.05 eV/Å, so either may be a shelf and no true minimum.", "top_above_the_reactants_eV": {"rev-vdW-DF2": 0.9, "r²SCAN+rVV10": 0.91, "optB88-vdW": 0.97, "RPBE": 1.39, "range": "0.49 eV, 47% of their mean size (0.07 eV without RPBE)"}, "top_above_the_free_molecule_eV": {"rev-vdW-DF2": 0.5, "r²SCAN+rVV10": 0.45, "optB88-vdW": 0.42, "RPBE": 1.6, "range": "1.18 eV, 159% of their mean size (0.08 eV without RPBE)", "signs": "agree"}, "reaction_energy_eV": {"rev-vdW-DF2": -1.7, "r²SCAN+rVV10": -1.99, "optB88-vdW": -1.41, "RPBE": 0.26, "range": "2.25 eV, 168% of their mean size (0.58 eV without RPBE)", "signs": "differ, but only by RPBE's"}, "rates": {"about": "By transition-state theory, at kT/h over the highest in free energy of the top and the two sides, with no tunnelling, diffusion or count of equivalent paths. Where two fragments meet, a constant is per site, and is to be multiplied by both coverages. The adsorbate's atoms vibrate harmonically on a rigid slab, with imaginary modes and those under 50 cm⁻¹ raised to that, which understates the entropy of what is loosely bound.", "°C": [200, 300, 400], "forward": {"rev-vdW-DF2_zero_point_change_to_the_top_eV": -0.03, "rev-vdW-DF2_prefactor_over_the_top_at_300_°C_per_s": "3.9e+11", "log10_rate_constant_per_s": {"rev-vdW-DF2": [2.3, 3.9, 5.0], "r²SCAN+rVV10": [2.2, 3.8, 5.0], "optB88-vdW": [1.6, 3.3, 4.6], "RPBE": [-2.9, -0.4, 1.4], "range": [5.2, 4.3, 3.6], "range_without_RPBE": [0.7, 0.6, 0.4]}}, "backward": {"rev-vdW-DF2_zero_point_change_to_the_top_eV": 0.01, "rev-vdW-DF2_prefactor_over_the_top_at_300_°C_per_s": "3.0e+15", "log10_rate_constant_per_s": {"rev-vdW-DF2": [-12.5, -7.5, -4.0], "r²SCAN+rVV10": [-15.7, -10.1, -6.2], "optB88-vdW": [-10.1, -5.5, -2.3], "RPBE": [3.2, 5.4, 7.0], "range": [18.9, 15.5, 13.2], "range_without_RPBE": [5.6, 4.6, 3.9]}}, "from_the_gas": {"about": "Of an ideal gas that is trapped at every collision, and then either leaves or takes this step, on 15 sites a nm².", "collisions_per_site_and_s_at_10_Pa": [5000.0, 4500.0, 4200.0], "log10_chance_per_collision": {"rev-vdW-DF2": [-10.5, -9.4, -8.6], "r²SCAN+rVV10": [-10.0, -9.0, -8.3], "optB88-vdW": [-9.6, -8.7, -8.0], "RPBE": [-22.2, -19.1, -16.9], "range": [12.6, 10.4, 8.9], "range_without_RPBE": [0.9, 0.7, 0.6]}}}, "in_rev-vdW-DF2": {"apart": {"Mo(CO)6*": "no bond to the slab", "Mo(CO)5*": "Mo to 2 Mo and 2 Si; C to 1 Mo; O to 1 Si; C to 1 Mo and 1 Si; O to 2 Si", "CO*": "C to 1 Mo"}, "along_the_path": {"before": {"eV_against_the_top_on_the_structures_mesh": -0.86, "parting_Mo1–C4_Å": 2.06, "bonded": "no bond to the slab"}, "top": {"eV_against_the_top_on_the_structures_mesh": 0.0, "parting_Mo1–C4_Å": 2.21, "bonded": "C to 1 Si"}, "after": {"eV_against_the_top_on_the_structures_mesh": -1.4, "parting_Mo1–C4_Å": 4.03, "bonded": "Mo to 2 Si; C to 2 Si"}}, "at_the_top": {"bonds_to_the_slab_Å": {"C4–Si(s)": [2.31]}, "own_bonds_Å": {"Mo1–C2": 2.01, "C2–O3": 1.15, "Mo1–C4": 2.21, "C4–O5": 1.17, "Mo1–C6": 2.04, "C6–O7": 1.15, "Mo1–C8": 2.07, "C8–O9": 1.15, "Mo1–C10": 2.08, "C10–O11": 1.16, "Mo1–C12": 2.06, "C12–O13": 1.15}, "bader_charge_e": -0.2, "bader_charges_e": {"Mo1": 1.4, "C2": 0.87, "O3": -1.09, "C4": 0.69, "O5": -1.09, "C6": 0.9, "O7": -1.09, "C8": 0.86, "O9": -1.11, "C10": 0.8, "O11": -1.12, "C12": 0.88, "O13": -1.1}, "work_function_eV": {"clean": 5.08, "with_it": 4.95}, "largest_move_of_a_slab_atom_Å": 0.22, "wavenumbers_cm-1": "55i 17 20 23 29 45 61 72 75 77 82 87 95 129 162 281 323 332 345 364 371 393 396 430 435 440 455 475 498 512 566 572 580 1818 1935 1980 1982 2004 2057", "structure_Å": "Mo1 0.00 0.00 3.14; C2 -0.36 -1.16 4.74; O3 -0.55 -1.76 5.70; C4 0.67 1.86 2.16; O5 1.12 2.91 2.40; C6 -0.11 1.41 4.61; O7 -0.18 2.13 5.51; C8 -2.04 0.20 2.85; O9 -3.18 0.29 2.78; C10 0.03 -1.91 2.30; O11 0.02 -3.06 2.18; C12 2.03 -0.22 3.41; O13 3.16 -0.34 3.57; Si(s) 0.77 1.47 -0.12"}}, "notes": ["Mo(CO)6* is taken as it lands from the gas, with no full bond from its Mo to the slab. A form with one may be much lower, and may be the one in which it lands on another face.", "Whatever has over nine atoms other than H is in a wider cell than the rest. Each energy is taken against its own cell's clean slab.", "In RPBE the reactant lies above the free molecule at this structure, so that method's rates here mean little."], "notes_on_the_results": {"doubts": ["Mo(CO)5* moves an atom of the slab by 1.01 Å, so it doesn't simply lie on the face as that was cut."]}, "run_times": ["a search for a fragment's poses with the learned potential PET-MAD (113 atoms): 1,086 s on 16 vCPUs (AMD EPYC).", "a search for a step's saddles with the learned potential PET-MAD (113 atoms): 4,501 s on 16 vCPUs (AMD EPYC).", "rev-vdW-DF2 search for a saddle and its ends in our DFT code, with the learned potential PET-MAD choosing the steps, 2 runs (113 atoms): 423 to 4,979 s each on 16 vCPUs (AMD EPYC).", "rev-vdW-DF2 relaxation of a slab in our DFT code (100 atoms): 159 s on 16 vCPUs (Intel Xeon).", "rev-vdW-DF2 single point on a slab in our DFT code, with a search for lower electronic states, 3 runs (100 to 113 atoms): 29 to 200 s each on 16 vCPUs (AMD EPYC).", "r²SCAN+rVV10 single point on a slab in our DFT code, with a search for lower electronic states, 2 runs (100 to 113 atoms): 125 to 157 s each on 16 vCPUs (AMD EPYC, Intel Xeon).", "optB88-vdW single point on a slab in our DFT code, with a search for lower electronic states, 2 runs (100 to 113 atoms): 38 to 182 s each on 16 vCPUs (AMD EPYC, Intel Xeon).", "RPBE single point on a slab in our DFT code, with a search for lower electronic states, 2 runs (100 to 113 atoms): 54 to 56 s each on 16 vCPUs (AMD EPYC, Intel Xeon).", "searches for saddles and their ends with a learned potential, and not DFT (113 atoms): 30 s on one shared H100.", "rev-vdW-DF2 force constants of an adsorbate by finite differences in our DFT code, 3 runs (113 atoms): 759 to 1,714 s each on 16 vCPUs (AMD EPYC, Intel Xeon)."]}